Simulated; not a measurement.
{"formula": "Li4GeRuO6", "space_group": "C2", "property": "effective masses", "method": {"name": "r²SCAN without spin–orbit coupling or phonons, as the bare bands' conductivity masses, averaged over each edge's carriers at 300 K", "program": "The DFT code and BoltzTraP2 26.3.1"}, "notes": ["A carrier's mass is the harmonic mean over directions.", "The distance to the next band is the least at one k-point, among the states within 0.1 eV of the edge.", "A density-of-states mass is that of one band with both spins which would hold as many carriers.", "The moments are held in their order, which a real crystal may have lost at 300 K. Another order, even of nearly the same energy, can halve or double a heavy mass.", "Coordinates of k are in the reciprocal axes of the conventional cell.", "The remaining notes are on the crystal's structure and ground state.", "r²SCAN can choose the wrong magnetic order, or give one to a crystal that really has none."], "caution": "Some of these results are doubtful; see the notes after them.", "values": {"electron_mass_mₑ": 3.6, "electron_masses_by_direction_mₑ": {"at 3° from the normal to the bc plane": 2.1, "along b": 4.7, "at 3° from c": 6.0}, "electron_density_of_states_mass_mₑ": 3.7, "effective_density_of_conduction_states_at_300_K_per_cm3": 1.8e+20, "conduction_bottom_at": "near k = (0.67, 0, −0.44)", "distance_to_the_next_conduction_band_of_its_spin_eV": 0.21, "distance_to_the_conduction_bottom_of_the_other_spin_eV": 2.32, "hole_mass_mₑ": 3.6, "hole_masses_by_direction_mₑ": {"along b": 2.6, "at 8° from a": 2.8, "at 8° from the normal to the ab plane": 9.7}, "hole_density_of_states_mass_mₑ": 3.6, "effective_density_of_valence_states_at_300_K_per_cm3": 1.7e+20, "valence_top_at": "near k = (0.6, 0, 0.09)", "distance_to_the_next_valence_band_of_its_spin_eV": 2.32, "distance_to_the_valence_top_of_the_other_spin_eV": 0.67}, "structure": {"cell": {"a": 5.071, "b": 8.764, "c": 5.059, "beta": 109.91}, "sites": [["Li", "2a", 0, 0, 0], ["Li", "2a", 0, 0.3255, 0], ["Li", "2a", 0, 0.6625, 0], ["Li", "2b", 0, 0.1628, 0.5], ["Ge", "2b", 0, 0.4955, 0.5], ["Ru", "2b", 0, 0.8297, 0.5], ["O", "4c", 0.2191, 0.6553, 0.7291], ["O", "4c", 0.2344, 0.4876, 0.276], ["O", "4c", 0.2447, 0.3447, 0.727]], "relaxed_in": "r²SCAN", "starting_structure": "a calculated one from the Open Quantum Materials Database"}, "ground_state": {"method": "r²SCAN", "program": "dft", "energy_above_hull_meV_per_atom": 12, "magnetic_order": "ferromagnetic", "kind_of_order_is_decided_in_this_method": false}, "notes_on_the_results": {"notes": ["The gap of these bands, 0.21 eV, is well under HSE06's, 1.74, but HSE06 can overstate the gaps of such compounds, so either may be the nearer.", "The real crystal may be a metal, without these band edges.", "The remaining notes are on the crystal's structure and ground state.", "The magnetic order is undecided, since the lowest states are too close to rank with confidence.", "The gap depends on the order: in r²SCAN and on the same k-points, another state, with opposed spins and no net moment, has a gap that is 0.10 eV wider.", "Without a U, the gap in r²SCAN of a compound with moments on an open d shell can be several times too narrow.", "The ground state leaves out spin–orbit coupling, which is strong on Ru, and can change or remove the moments, and with them the order and any gap."], "on_the_method": {"known_error": "We have no test on magnets or on bands as narrow as its electrons' and holes', whose masses depend strongly on the functional, and whose real carriers often hop as small polarons."}}, "run_times": {"this_property": ["r²SCAN single point with band energies, 6 runs (12 atoms, 450 k-points, spin-polarised): from 11 s (bands at 2 k-points) to 56 s (bands at 320 k-points) on 16 vCPUs, summing to 3.1 min.", "BoltzTraP2, band interpolation and Boltzmann transport (12 atoms, 3 bands, 432 irreducible k-points): 9 s on 4 vCPUs (AMD EPYC).", "Together these used 50 vCPU-minutes."]}}